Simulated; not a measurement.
{"fragment": "Cl", "formula": "Cl", "face": "RuAl(110)", "about": "Part of a network of reactions for the thermal atomic layer deposition of RuAl on itself. The slab was cut from the crystal at rev-vdW-DF2's lattice (a = 2.993 Å), and is 6.3 Å thick, with its lowest 50% of atoms held and Al and Ru outermost. In rev-vdW-DF2 its surface energy is 42% above that of the lowest face that was tried, (100), at chemical potentials midway between those of the film's equilibria with its two neighbouring solids. In rev-vdW-DF2's tests of this slab with Cl, CO and an adatom, a finer k-mesh than the energies' moved an energy of adsorption by up to 0.007 eV (0.4%), a wider cell (where the site was the same) by 0.01 eV (0.6%), and more held layers by 0.05 eV (2.7%), where the percentages are of those energies' mean size. The clean slab has no moment in rev-vdW-DF2, but r²SCAN+rVV10 has a magnetic state that is 1 meV an atom lower, which isn't used.", "method": "Plane-wave PAW DFT. rev-vdW-DF2 made the structures and vibrations, from starts that learned potentials proposed, and r²SCAN+rVV10, optB88-vdW and RPBE are single points on those structures. optB88-vdW is close kin to rev-vdW-DF2, so their agreement shows little, and RPBE has no dispersion, so it binds large fragments too weakly. A star marks what is adsorbed. Each fragment is alone in its cell on a clean face, where a film that grows is crowded and rough. Energies are electronic, with no zero-point energy unless they say so. The slab is Al32Ru32, with its lowest 32 atoms held, in a cell of 1.01 nm² by 22.5 Å, with a dipole correction. Its k-mesh is 2×2 shifted for structures and 3×3 for energies, which are extrapolated from a Gaussian smearing of 0.2 eV. Each energy had a search for lower electronic states. rev-vdW-DF2's also tested for a magnet, and the other methods have spin only where it found one. Free molecules and solids were relaxed in rev-vdW-DF2 too, in cells and meshes of their own, and each method has one cutoff for them and the slab. Atoms count as bonded within 1.22 times the sum of their covalent radii plus 0.1 Å, and hollows of different stacking aren't told apart. Wavenumbers are with the slab held still, so by the reduced mass the stretch of a bond to one of its atoms is too low, by up to about half where that atom is much the lighter.", "search": "The learned potential PET-MAD relaxed 32 starts, which were made by docking it at random sites. Another learned potential relaxed 48 more starts. DFT relaxed 2 of the proposed structures.", "known_errors": ["Against 9 binding energies of H, O and small molecules on Ru, Rh and Ir, derived from measurements, the mean absolute error was 0.33 eV (29% of the mean size) in rev-vdW-DF2, 0.49 (43%) in r²SCAN+rVV10, 0.33 (29%) in optB88-vdW and 0.29 (25%) in RPBE. In rev-vdW-DF2, all of them were too strong. RPBE's error is mostly that of NH₃ and two alkanes, which it binds too weakly or not at all. In rev-vdW-DF2, 7 differences between them of over 0.2 eV (0.61 on average) were 25% off, and 100% had the right sign. So rev-vdW-DF2 missed our pass mark (0.2 eV and 25%, with differences under 50% off and 85% right in sign). Trends between faces are barely tested. No measured case had a halogen, a precursor or a large ligand, or was on Mo or a compound.", "A random 75 early fragments were searched again, about three times as hard and from another seed. In rev-vdW-DF2 that found a state over 0.1 eV lower (3% of a mean formation energy) in 6 of them, by at most 0.8 eV. The larger ones among them had had about 50 to 65 starts on PET-MAD, where later ones have 112."], "adsorption_energy_eV": {"reaction": "Cl(g) → Cl*", "unpaired_electrons_in_the_gas": 1, "rev-vdW-DF2": -3.7, "r²SCAN+rVV10": -3.81, "optB88-vdW": -3.64, "RPBE": -3.13, "range": "0.68 eV, 19% of their mean size (0.17 eV without RPBE)", "signs": "agree"}, "formation_energy_eV": {"reaction": "HCl(g) → Cl* + 0.5 H2(g)", "rev-vdW-DF2": -1.42, "r²SCAN+rVV10": -1.55, "optB88-vdW": -1.44, "RPBE": -0.93, "range": "0.62 eV, 46% of their mean size (0.13 eV without RPBE)", "signs": "agree"}, "desorption": {"about": "Whole, by detailed balance with an ideal gas, assuming that every collision sticks with no barrier, on 15 sites a nm². It may react sooner. The adsorbate's atoms vibrate harmonically on a rigid slab, with imaginary modes and those under 50 cm⁻¹ raised to that, which understates the entropy of what is loosely bound.", "°C": [200, 300, 400], "rev-vdW-DF2_zero_point_change_on_adsorbing_eV": 0.03, "free_energy_of_adsorption_at_10_Pa_eV": {"rev-vdW-DF2": [-2.7, -2.49, -2.29], "r²SCAN+rVV10": [-2.81, -2.61, -2.4], "optB88-vdW": [-2.64, -2.43, -2.22], "RPBE": [-2.13, -1.92, -1.72]}, "log10_rate_constant_per_s": {"rev-vdW-DF2": [-24.6, -17.8, -13.1], "r²SCAN+rVV10": [-25.8, -18.8, -13.9], "optB88-vdW": [-23.9, -17.3, -12.6], "RPBE": [-18.6, -12.8, -8.8], "range": [7.2, 6.0, 5.1], "range_without_RPBE": [1.9, 1.5, 1.3]}}, "in_rev-vdW-DF2": {"bonded": "Cl to 1 Al and 2 Ru", "bonds_to_the_slab_Å": {"Cl1–Al(s)": [2.45], "Cl1–Ru(s)": [2.48, 2.49]}, "bader_charge_e": -0.62, "work_function_eV": {"clean": 4.91, "with_it": 4.98}, "d_band_centre_of_the_bonded_atoms_when_clean_eV": -0.83, "largest_move_of_a_slab_atom_Å": 0.1, "wavenumbers_cm-1": "94 146 218", "poses_and_their_eV_above_it_on_the_structures_mesh": [["Cl to 1 Al and 2 Ru", 0.0], ["Cl to 2 Al and 1 Ru", 0.17]], "structure_Å": "Cl1 0.00 0.00 1.89; Al(s) 1.25 -0.88 -0.02; Ru(s) 0.27 1.64 0.05; Ru(s) -1.46 -0.81 0.05"}, "run_times": ["a search for a fragment's poses with the learned potential PET-MAD (65 atoms): 44 s on 16 vCPUs (AMD EPYC).", "relaxations with a learned potential, and not DFT (65 atoms): 3 s on one shared H100.", "rev-vdW-DF2 relaxation of a slab, 3 runs (64 to 65 atoms): 22 to 94 s each on 16 vCPUs (AMD EPYC, Intel Xeon).", "rev-vdW-DF2 single point on a slab, with a search for lower electronic states, 3 runs (64 to 65 atoms): 40 to 566 s each on 16 vCPUs (Intel Xeon).", "r²SCAN+rVV10 single point on a slab, with a search for lower electronic states, 2 runs (64 to 65 atoms): 60 to 76 s each on 16 vCPUs (AMD EPYC).", "optB88-vdW single point on a slab, with a search for lower electronic states, 2 runs (64 to 65 atoms): 61 to 87 s each on 16 vCPUs (Intel Xeon).", "RPBE single point on a slab, with a search for lower electronic states, 2 runs (64 to 65 atoms): 22 to 71 s each on 16 vCPUs (Intel Xeon).", "rev-vdW-DF2 force constants of an adsorbate by finite differences in the DFT code (65 atoms): 125 s on 16 vCPUs (Intel Xeon)."]}